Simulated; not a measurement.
{"formula": "TlNiUS3", "space_group": "Cmcm", "property": "plasma frequency and Fermi velocity", "method": {"name": "r²SCAN", "program": "The DFT code and BoltzTraP2 26.3.1", "known_error": "In our tests on 28 metals, its plasma frequencies missed the measured ones by 13% in the median and were mostly too high, most of all in the magnets Fe and FeSn, at 1.7 and 2.6 times the measured."}, "notes": ["BoltzTraP2 interpolated the bands from 344 irreducible k-points. The sums over the Fermi surface are at 300 K, without spin–orbit coupling. The plasma frequency is Drude's, unscreened. All electrons are taken to have one mean free path λ, which isn't calculated. Correlations that make electrons heavier are left out.", "In reality an actinide's 5f bands are much changed by spin–orbit coupling and by correlation, which are left out, so these figures are only a rough guide wherever those bands reach the Fermi level.", "These are the figures of the magnetic order that is given, and can change much with that order.", "The remaining notes are on the crystal's structure and ground state.", "A partly filled 5f shell has several states in r²SCAN, and a calculation can end in one that is up to 0.1 eV per atom above the lowest, with another gap and another ranking of the magnetic orders.", "The ground state's moments on uranium are the spins alone, without the orbital moments that spin–orbit coupling brings. The real moments on uranium, and their order, may be quite different, or they may vanish.", "r²SCAN puts the filled 5f levels of uranium too high and the empty ones too low, which can close a gap, and then makes its magnetic order unreliable.", "Without a U, r²SCAN can turn an insulating sulfide or selenide with moments into a metal, as r²SCAN did GaV₄S₈ in our tests, though most such metals had no gap in HSE06 either.", "r²SCAN can give a metal moments that are too large, or that the real one lacks, and can choose the wrong order."], "caution": "The crystal's structure or ground state is in some doubt; see the notes after the results.", "values": {"plasma_frequency_eV": 1.42, "rms_fermi_velocity_1e5_m_per_s": 2.65, "resistivity_times_mean_free_path_1e-16_ohm_m2": 65.4, "lowest_plasma_frequency_eV": 0.27, "highest_plasma_frequency_eV": 2.33, "resistivity_times_mean_free_path_along_best_axis_1e-16_ohm_m2": 24.2, "resistivity_times_mean_free_path_along_worst_axis_1e-16_ohm_m2": null, "spin_polarisation_of_current_percent": 100}, "structure": {"cell": {"a": 3.88, "b": 14.087, "c": 10.229}, "sites": [["Tl", "4c", 0, 0.2541, 0.25], ["Ni", "4c", 0, 0.5319, 0.25], ["U", "4a", 0, 0, 0], ["S", "4c", 0, 0.9458, 0.25], ["S", "8f", 0, 0.3773, 0.5673]], "relaxed_in": "r²SCAN", "starting_structure": "a calculated one from the Open Quantum Materials Database"}, "ground_state": {"method": "r²SCAN", "program": "dft", "energy_above_hull_meV_per_atom": 0, "magnetic_order": "ferrimagnetic", "kind_of_order_is_decided_in_this_method": false}, "notes_on_the_results": {"notes": ["The plasma frequency is 2.33 eV along a, 0.71 along c and 0.27 along b, with a root mean square of 1.42.", "The resistivity times λ is 24.2 × 10⁻¹⁶ Ω m² along a, 251 along c and 1700 along b, with a harmonic mean of 65.4. A product of over 999 isn't given as a value, since it is only rough, and the k-mesh's noise can make it far too low.", "The mean plasma frequency is 1.42 eV for the majority spin and 0.00 eV for the minority spin, which add in squares. In these sums the two spins have 0.25 and 0.00 states per eV and atom. With one relaxation time, the current's spin polarisation is 100%, in favour of the majority spin.", "The remaining notes are on the crystal's structure and ground state.", "The magnetic order is undecided, since the lowest states are too close to rank with confidence."]}, "run_times": {"this_property": ["r²SCAN single point with band energies, 5 runs (12 atoms, 432 k-points, spin-polarised): from 25 s (bands at 344 k-points) to 71 s (bands at 320 k-points) on 16 vCPUs, summing to 4.3 min.", "BoltzTraP2, band interpolation and Boltzmann transport, 3 runs (12 atoms, 12 bands): from 3 s (66 irreducible k-points) to 3 s (344 irreducible k-points) on 4 vCPUs (Intel Xeon), summing to 9 s.", "Together these used 69 vCPU-minutes."]}}